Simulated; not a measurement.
{"formula": "ZrFe2CP", "space_group": "Cmcm", "property": "electric field gradients and quadrupole couplings", "method": {"name": "r²SCAN", "program": "dft", "known_error": "In our tests on 74 crystals, none a known magnet or with a U, 83 quadrupole couplings lay typically 10% from the measured ones, but small ones can be far off, and in four salts with nearly degenerate d orbitals Fe's Mössbauer splittings were mostly 1.6 to 3 times too large."}, "notes": ["The gradients are for atoms at rest. Vzz is the tensor's principal value of largest size. A coupling is the size of eQVzz/h, for the isotope's tabulated quadrupole moment Q (Stone, IAEA, INDC(NDS)-0833, 2021).", "The gradients are those of the magnetic state, whose order, uneven filling of the orbitals or slight distortion can give a site a gradient or an asymmetry that the structure's symmetry forbids. Where it makes a site's atoms differ, the largest is given. An NQR line leaves out the hyperfine field of that order, which would split it.", "The remaining notes are on the crystal's structure and ground state.", "r²SCAN puts the magnetic metals Cr, Fe and Co too low in energy beside many of their compounds, so one that has been made can seem unstable, most of all where that element is among its competing phases.", "r²SCAN can give a metal moments that are too large, or that the real one lacks, and can choose the wrong order."], "caution": "Some of these results are doubtful; see the notes after them.", "values": {"sites": {"Zr": {"Vzz_1e21_V_per_m2": 10.9, "asymmetry": 0.16, "Vzz_axis": "along b", "isotope": "91Zr", "quadrupole_coupling_size_MHz": 46.4, "highest_NQR_line_MHz": 13.9}, "Fe": {"Vzz_1e21_V_per_m2": 1.67, "asymmetry": 0.9}, "C": {"Vzz_1e21_V_per_m2": -1.64, "asymmetry": 0.62}, "P": {"Vzz_1e21_V_per_m2": 2.22, "asymmetry": 0.09}}}, "structure": {"cell": {"a": 3.389, "b": 10.732, "c": 6.657}, "sites": [["Zr", "4c", 0, 0.4671, 0.25], ["Fe", "8f", 0, 0.1676, 0.0522], ["C", "4a", 0, 0, 0], ["P", "4c", 0, 0.7375, 0.25]], "relaxed_in": "r²SCAN", "starting_structure": "a calculated one, made by putting other elements into a structure from the Materials Project or the Crystallography Open Database and relaxing it with the learned potential PET-OMat"}, "ground_state": {"method": "r²SCAN", "program": "dft", "energy_above_hull_meV_per_atom": 53, "magnetic_order": "antiferromagnetic"}, "notes_on_the_results": {"notes": ["At Fe, C and P, a coarser mesh of k-points may change the gradient by up to a quarter, or by 0.04 × 10²¹ V/m² where it is small.", "Where the asymmetry is near 1, Vzz's sign and axis say little."]}, "run_times": {"this_property": ["r²SCAN single point with electric field gradients, 2 runs (20 atoms, spin-polarised): 92 s (384 k-points) and 2.2 min (800 k-points) on 16 vCPUs (AMD EPYC)."]}}